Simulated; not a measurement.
{"formula": "Li4Dy3HoTe8", "space_group": "R-3m", "property": "effective masses", "method": {"name": "r²SCAN+rVV10 without spin–orbit coupling or phonons, as the bare bands' conductivity masses, averaged over each edge's carriers at 300 K", "program": "Our DFT code and BoltzTraP2 26.3.1", "known_error": "We have no test with 4f electrons in the core, and in our tests against HSE06 with spin–orbit coupling, r²SCAN's mean masses were 8% off for the electrons of 12 semiconductors and 13% off for the holes of nine, which were mostly too light."}, "notes": ["A carrier's mass is the harmonic mean over directions.", "The distance to the next band is the least at one k-point, among the states within 0.1 eV of the edge.", "Spin–orbit coupling on its heavy atoms can change the masses markedly.", "Real 4f levels, which are left out, can lie within the gap, and then take the place of a band edge.", "The calculated cell is nearly 4 copies of a smaller one. That folds the bands, so the next band can be the same one, brought from another wavevector.", "The remaining notes are on the crystal's structure and ground state.", "Dy and Ho are calculated as trivalent, with their 4f electrons held in the core, so those moments and levels are left out. Their PAW files are pslibrary's, regenerated with an added f projector that was set by agreement with VASP.", "The gap in r²SCAN+rVV10 is typically 20 to 30% too narrow, by our tests.", "With spin–orbit coupling a gap in r²SCAN+rVV10 is usually too narrow, so it needn't be nearer the real one than the gap without.", "The ground state's values with spin–orbit coupling are our DFT code's without it, plus the changes that VASP finds in r²SCAN, since our DFT code can't add it with our PAW files that hold 4f electrons in the core."], "caution": "The crystal's structure or ground state is in some doubt; see the notes after the results.", "structure": {"cell": {"a": 8.62, "c": 21.04}, "sites": [["Li", "3a", 0, 0, 0], ["Li", "9e", 0.5, 0, 0], ["Dy", "9d", 0.5, 0, 0.5], ["Ho", "3b", 0, 0, 0.5], ["Te", "6c", 0, 0, 0.2516], ["Te", "18h", 0.1662, 0.8338, 0.5847]], "relaxed_in": "r²SCAN+rVV10", "starting_structure": "a calculated one from the Alexandria database"}, "values": {"electron_mass_mₑ": 0.4, "electron_masses_by_direction_mₑ": {"in the ab plane": 0.36, "along c": 0.49}, "electron_density_of_states_mass_mₑ": 1.0, "effective_density_of_conduction_states_at_300_K_per_cm3": 2.5e+19, "distance_to_the_next_conduction_band_eV": 0.0, "hole_mass_mₑ": 0.57, "hole_masses_by_direction_mₑ": {"in the ab plane": 0.87, "along c": 0.34}, "hole_density_of_states_mass_mₑ": 1.7, "effective_density_of_valence_states_at_300_K_per_cm3": 5.7e+19, "distance_to_the_next_valence_band_eV": 0.0}, "ground_state": {"method": "r²SCAN+rVV10", "program": "our DFT code", "energy_above_hull_meV_per_atom": 0, "magnetic_order_without_4f_moments": "none"}, "notes_on_the_results": {"notes": ["Three bands meet at the conduction bottom, to within 5 meV.", "The remaining notes are on the crystal's structure and ground state.", "The ground state's band edges weren't searched for again with spin–orbit coupling, so its gap with that may be too wide."]}, "run_times": {"this_property": ["Our DFT code, r²SCAN+rVV10 single point with band energies, 6 runs (16 atoms, 3×3×3 k-mesh): from 9 s (bands at 19 k-points) to 51 s (bands at 320 k-points) on 16 vCPUs (Intel Xeon), summing to 3.2 min.", "Our DFT code, r²SCAN+rVV10 single point with band energies (16 atoms, 3×3×3 k-mesh, bands at 1 k-point): 17 s on 4 vCPUs (Intel Xeon).", "BoltzTraP2, band interpolation and Boltzmann transport (16 atoms, 6 bands, 600 irreducible k-points): 11 s on 4 vCPUs (AMD EPYC).", "Together these used 54 vCPU-minutes."]}}